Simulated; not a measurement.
{"formula": "ZrNi6Al", "space_group": "P4/mmm", "property": "magnetic moments under pressure", "method": {"name": "r²SCAN, from cells of slightly less and more volume with the shape and atoms relaxed, at 0 K", "program": "dft", "known_error": "In our tests of r²SCAN on three strongly magnetic metals, the net moment's fall with pressure was within 12% of the measured one in two of them, but three times too small in YFe₂, and in 29 crystals whose d ln m/d ln V was 1 or more, another meta-GGA found no magnetic order in half, and typically differed by a factor of two in the rest."}, "caution": "The crystal's structure or ground state is in some doubt; see the notes after the results.", "structure": {"cell": {"a": 3.665, "c": 7.07}, "sites": [["Zr", "1a", 0, 0, 0], ["Ni", "1c", 0.5, 0.5, 0], ["Ni", "1d", 0.5, 0.5, 0.5], ["Ni", "4i", 0, 0.5, 0.2661], ["Al", "1b", 0, 0, 0.5]], "relaxed_in": "r²SCAN", "starting_structure": "a guess, made by putting other elements into another crystal's structure, and relaxing or resizing it with learned potentials"}, "values": {"log_moment_slope_with_log_volume": 1.41, "hydrostatic_bulk_modulus_GPa": 195}, "ground_state": {"method": "r²SCAN", "program": "dft", "energy_above_hull_meV_per_atom": 10, "magnetic_order": "ferromagnetic"}, "notes_on_the_results": {"notes": ["With 2% less and more volume (steps of 0.02 in ln V), and the shape and atoms relaxed, in the same magnetic order, the pressure changes by +4.07 and −3.72 GPa, which is a bulk modulus of 195 GPa. Each 1% of volume changes a by 0.34% and c by 0.33%.", "The integral of the spin density's size, which is 0.11 μB per atom, changes by −2.80% when squeezed and by +2.85% when stretched, so d ln m/d ln V is 1.41. The net moment changes by −0.006 and +0.006 μB per formula unit.", "The remaining notes are on the crystal's structure and ground state.", "DFT often gives a metal weak moments that the real one lacks, so this one's may not be real."]}, "run_times": {"this_property": ["r²SCAN relaxation in a fixed cell, 7 runs (8 atoms, 968 k-points, spin-polarised): from 10 s (1 step) to 17 s (3 steps) on 16 vCPUs (AMD EPYC), summing to 90 s."]}}